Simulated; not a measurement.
{"formula": "InGa3P4", "space_group": "P-43m", "property": "band gap's change with temperature", "method": {"name": "the non-adiabatic theory of Allen, Heine and Cardona, with r²SCAN's electrons and harmonic phonons from displaced atoms in a supercell, and a learned potential's thermal expansion", "program": "VASP 6.6.1, with our DFT code for the Born charges, the electronic permittivity and the expansion's effect on the gap; UPET 0.3.1 for the learned potentials; phonopy 4.13.0 to test the phonons; and our own scripts for the force constants, the longest polar waves, Fröhlich's estimate and the expansion", "known_error": "In our tests on tetrahedral group IV, III–V and II–VI semiconductors, 12 slopes near 300 K were typically 12% off measurement, mostly too gentle, and 15 zero-point shifts 40% off (most against the values in Miglio et al., arXiv:2011.12765), mostly too large in size, but other crystals may err far more: in LiH the method missed nearly all of the gap's measured fall from 0 to 300 K."}, "notes": ["Each shift, and each change of the cell, is from the static crystal, whose atoms are at rest. A band edge's shift is positive upward in energy. The edges' wave vectors are the ground state's, and a real or warm crystal may order its valleys otherwise. Excitons, spin–orbit coupling and the phonons' anharmonicity are left out.", "The thermal expansion is by the quasi-harmonic approximation to first order, in the learned potential PET-OMAD, on a structure that the potential relaxed and DFT didn't. Its strains are put on the cell that is given, and DFT gives their effect on the gap.", "Such potentials' expansions are typically 10 to 20% off measurement, and sometimes far more.", "The phonons were calculated in one supercell, of 64 atoms and with one wave vector for its electrons, and interpolated to a mesh of 16×16×16, with a correction for longer polar waves.", "The interpolation has the atoms' dipoles but not their quadrupoles, which overstates the piezoelectric coupling to sound, and can steepen the gap's fall by a few hundredths of a meV/K.", "Fröhlich's binding, αħω, is what the field of the polar phonons alone would give a carrier at its band edge, and is only for comparison. Its mass is the square of the mean of √m over directions and over the edge's bands, a polar phonon's energy from the edge.", "The gap at 300 K is the ground state's gap plus the shift, so it has that gap's error.", "The remaining notes are on the crystal's structure and ground state.", "The gap in r²SCAN is typically 20 to 30% too narrow, by our tests."], "structure": {"cell": {"a": 5.566}, "sites": [["In", "1a", 0, 0, 0], ["Ga", "3c", 0, 0.5, 0.5], ["P", "4e", 0.2602, 0.2602, 0.2602]], "relaxed_in": "r²SCAN", "starting_structure": "an ordered model of a disordered alloy, made by putting other elements into a structure from the Materials Project or the Crystallography Open Database and relaxing it with the learned potential PET-OMat"}, "values": {"slope_at_300_K_meV_per_K": -0.36, "zero_point_shift_meV": -78, "shift_at_300_K_meV": -146, "change_from_0_to_300_K_meV": -68, "band_gap_at_300_K_in_r²SCAN_eV": 1.45, "by_vibrations_at_a_fixed_lattice": {"slope_at_300_K_meV_per_K": -0.3, "zero_point_shift_meV": -59, "shift_at_300_K_meV": -120}, "by_thermal_expansion": {"slope_at_300_K_meV_per_K": -0.06, "zero_point_shift_meV": -19, "shift_at_300_K_meV": -26}, "valence_edge_at_a_fixed_lattice": {"at": "Γ", "slope_at_300_K_meV_per_K": 0.13, "zero_point_shift_meV": 29, "shift_at_300_K_meV": 54}, "conduction_edge_at_a_fixed_lattice": {"at": "Γ", "slope_at_300_K_meV_per_K": -0.18, "zero_point_shift_meV": -30, "shift_at_300_K_meV": -67}, "frohlich_coupling": {"hole": 0.25, "electron": 0.14}, "frohlich_binding_meV": {"hole": 12, "electron": 7}, "frohlich_mass_m_e": {"hole": 0.5, "electron": 0.16}, "mean_electronic_permittivity": 9.5, "mean_static_permittivity": 11.9, "mean_polar_phonon_meV": 47, "mean_phonon_meV": 30, "rms_displacement_along_one_axis_pm": {"P": {"0 K": 4.7, "300 K": 8.1}, "Ga": {"0 K": 4.2, "300 K": 8.6}, "In": {"0 K": 3.9, "300 K": 8.9}}, "volume_change_in_a_learned_potential_percent": {"0 K": 0.46, "300 K": 0.62}}, "ground_state": {"method": "r²SCAN", "program": "our DFT code", "energy_above_hull_meV_per_atom": 25, "band_gap_eV": 1.6, "magnetic_order": "none"}, "notes_on_the_results": {"notes": ["A second learned potential, PET-MAD, gives its own expansion, likewise of a structure that it relaxed, which moves the gap by −20 meV at 0 K and −32 meV at 300 K, with a slope of −0.079 meV/K.", "Halving that mesh moves the shifts at 0 and 300 K by 5 and 2 meV, and the slope by 0.01 meV/K.", "In VASP's runs for the vibrations, the gap between the wave vectors of the ground state's edges is 1.59 eV before any shift."]}, "run_times": {"this_property": ["Our DFT code, r²SCAN single point, 8 runs (8 atoms): from 6 s (5×5×5 k-mesh) to 9 s (256 k-points) on 4 vCPUs (AMD EPYC), summing to 60 s.", "Our DFT code, r²SCAN DFPT permittivity and Born charges with their ground state (8 atoms, 5×5×5 k-mesh, 7×7×7 k-mesh for the density and further k-points of its own for the field's response): 45 s on 4 vCPUs (AMD EPYC).", "The learned potential PET-OMAD, relaxation, and quasi-harmonic phonons in supercells (8-atom unit cell): 65 s on 4 vCPUs (AMD EPYC).", "Our DFT code, r²SCAN single point with band energies, 10 runs (8 atoms, 54 k-points): from 5 s (bands at 6 k-points) to 8 s (bands at 18 k-points) on 4 vCPUs (AMD EPYC), summing to 66 s.", "The learned potential PET-MAD, relaxation, and quasi-harmonic phonons in supercells (8-atom unit cell): 87 s on 4 vCPUs (AMD EPYC)."]}}